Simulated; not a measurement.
{"formula": "ZrNi2Ga3", "space_group": "P6/mmm", "property": "optical response and colour of a metal", "method": {"name": "r²SCAN", "program": "dft", "known_error": "In our tests on 21 metals, its reflectance near 633 nm missed the measured one by 4 percentage points in the median, but by 19 to 28 in copper, TiN and AuAl₂, and in an earlier test by 38 in VN."}, "notes": ["The spectrum is that of independent particles, without local fields or spin–orbit coupling. The free electrons' damping isn't calculated, but taken as 0.1 eV. The transitions between bands are smeared by 0.1 eV, and their lifetimes, which would smooth peaks and dips, are left out.", "A reflectance is a flat surface's at normal incidence, and the colour is that of its mirror reflection in daylight. They and ε are means over polarisations. The film is free-standing and has that mean ε, and the sunlight is AM1.5G. The sphere is far smaller than the wavelength, and a value for a range is a mean over photon energy.", "The lowest plasmon is taken as the first energy at which ε₁ rises through zero with an ε₂ under 2, or under 5 if that zero is sharp. The strongest peak of energy loss can lie far higher. Over 8 eV ε₁ often grazes zero, so the plasmon can be many eV wide, and another zero could have counted. Its energy hasn't been tested against measurement."], "values": {"unscreened_plasma_energy_of_free_electrons_eV": 4.65, "least_unscreened_plasma_energy_over_polarisations_eV": 4.59, "polarisation_of_plasmon_and_onset": "none, as they are those of the mean ε", "lowest_plasmon_eV": 15.85, "interband_onset_eV": null, "reflectance_percent": {"450 nm": 46, "550 nm": 48, "633 nm": 50, "650 nm": 50}, "permittivity_at_633_nm": {"ε1": 5.0, "ε2": 20}, "interband_ε2": {"0.5 eV": 31, "0.75 eV": 19, "1 eV": 17, "1.25 eV": 16, "1.5 eV": 17, "2 eV": 19, "3 eV": 16, "5 eV": 12}, "colour_CIELAB": {"L*": 75, "a*": 1, "b*": 2, "C*": 2}, "sunlight_absorbed_by_an_opaque_piece_percent": 47, "daylight_through_a_10_nm_film_percent": 24, "width_of_hyperbolic_range_eV": 0.0, "absorption_of_a_small_sphere_in_water_um2_per_um3": {"400 to 700 nm": 13, "700 to 1350 nm": 6.4}, "mean_interband_ε2_from_800_to_2500_nm": 18}, "structure": {"cell": {"a": 5.046, "c": 3.911}, "sites": [["Zr", "1a", 0, 0, 0], ["Ni", "2c", "1/3", "2/3", 0], ["Ga", "3g", 0.5, 0, 0.5]], "relaxed_in": "r²SCAN", "starting_structure": "a calculated one from the Alexandria database"}, "ground_state": {"method": "r²SCAN", "program": "dft", "energy_above_hull_meV_per_atom": 54, "magnetic_order": "none"}, "notes_on_the_results": {"notes": ["The free electrons' plasma energy is 4.65 eV (4.7 across c and 4.6 along c). The mean ε₁ first rises through zero at 1.18 eV, but with an ε₂ of 18 that is too damped to count as a plasmon. The lowest zero that is sharp, or has little loss, is the plasmon at 15.85 eV.", "Up to 8 eV, the mean ε₂ of the transitions between bands has a local peak of 20 at 1.8 eV. It is already over 1 at 0.3 eV, the lowest energy that is looked at, so no onset is given. A clear window, in which it stays under 1 just above the plasmon, is looked for only where the plasmon lies under 5 eV.", "At 633 nm, depending on the polarisation, it reflects 49% across c and 53% along c, a contrast of 4 points.", "The absorption of a small sphere of it in water has no strong, clear peak between 0.5 and 5 eV, but rises to 43 μm² per μm³ by 5 eV. The sphere's plasmon needs ε₁ near −3.5 and a small ε₂.", "From 3.88 eV to 4.86 eV, ε₁ is negative for one polarisation and positive for another, and that is the widest of several such stretches. But to count as hyperbolic it has to be larger in size than ε₂ in both, and no such range is 0.05 eV wide. Within that stretch it comes nearest at 4.01 eV, where ε is 3.7 + 12i across c and −4.9 + 16i along c."]}, "run_times": {"this_property": ["r²SCAN single point with independent-particle optics (6 atoms, 891 k-points, 88 bands, k·p interpolation between the k-points): 47 s on 4 vCPUs (AMD EPYC)."]}}